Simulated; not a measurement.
{"formula": "Mg2Ru5GeSi2", "space_group": "P4/mbm", "property": "orbital make-up of the electronic states", "method": {"name": "r²SCAN, with Löwdin's projections of the states", "program": "our DFT code", "known_error": "In our tests on 61 crystals, our DFT code and VASP agreed within 0.05 eV on a centre and 1 point on a share nine times in ten, but another choice of orbitals often changes a share by 10 to 60% of itself, and typically moves a centre by 0.1 eV, or by 0.3 for an early metal's d and 0.7 for a metal's p."}, "notes": ["Our DFT code projects the states on free atoms' orbitals, made orthogonal by Löwdin's method, and our own script averages over energy, so counts and shares are approximate.", "A shell's centre is the mean energy of the middle 80% of its filled states, over all its element's atoms, and its marks are the means around their 10% and 90% points. Its count includes its share of the bonds, so a formally empty shell has one too.", "Energies are from the Fermi level, and states are counted down to −12 eV, or −17 for Ge 4s, Ge 4p and Si 3p. A shell may have gaps between its marks, so its centre is a mean and needn't be a level. Weight in a distant band can pull a mark far out, and the centre too.", "Densities of states are of both spins, and are converged to about 5%, except beside narrow peaks and in dips. Those at the Fermi level are averaged over about 0.1 eV, so beside a steep edge they take in its tail.", "The rest of the states lies in shells that aren't named, such as most elements' outer s, or in no orbital, as between the atoms. Most metals' empty p shells aren't projected on, so their neighbours' counts and shares take in part of that weight."], "caution": "The crystal's structure or ground state is in some doubt; see the notes after the results.", "structure": {"cell": {"a": 9.664, "c": 3.099}, "sites": [["Mg", "4g", 0.1689, 0.6689, 0], ["Ru", "2c", 0, 0.5, 0.5], ["Ru", "8j", 0.0732, 0.1957, 0.5], ["Ge", "2a", 0, 0, 0], ["Si", "4g", 0.3695, 0.8695, 0]], "relaxed_in": "r²SCAN", "starting_structure": "a calculated one from the Alexandria database"}, "values": {"filled_shells": {"Ru 4d": {"electrons_per_atom": 7.6, "centre_eV": -2.34, "lower_mark_eV": -5.1, "upper_mark_eV": -0.5}, "Ge 4s": {"electrons_per_atom": 1.3, "centre_eV": -9.59, "lower_mark_eV": -11.1, "upper_mark_eV": -5.8}, "Ge 4p": {"electrons_per_atom": 2.8, "centre_eV": -4.0, "lower_mark_eV": -6.4, "upper_mark_eV": -1.1}, "Si 3p": {"electrons_per_atom": 2.7, "centre_eV": -4.34, "lower_mark_eV": -6.2, "upper_mark_eV": -1.6}}, "states_at_the_fermi_level_per_eV_per_atom": 0.45, "mean_states_per_eV_per_atom_in_ranges_from_the_fermi_level": {"−1.5 to 0 eV": 1.03, "−0.3 to 0 eV": 0.69, "0 to 0.3 eV": 0.49, "0 to 1.5 eV": 0.32}, "shares_at_the_fermi_level_percent": {"Ru 4d": 81, "Si 3p": 5, "Ge 4p": 3, "the rest": 11}, "states_at_the_fermi_level_per_eV_per_atom_of_its_element": {"Ru 4d": 0.73, "Ge 4s": 0.011, "Ge 4p": 0.14, "Si 3p": 0.11}}, "ground_state": {"method": "r²SCAN", "program": "our DFT code", "energy_above_hull_meV_per_atom": 53, "magnetic_order": "antiferromagnetic", "kind_of_order_is_decided_in_this_method": false}, "notes_on_the_results": {"notes": ["Within 1.5 eV of the Fermi level the density of states, per eV and atom and averaged over about 0.1 eV, is highest (1.32) at −0.90 eV. Within 1.5 eV of the Fermi level it is lowest (0.17) at +0.75 eV.", "The remaining notes are on the crystal's structure and ground state.", "The magnetic order is undecided, since the lowest states are too close to rank with confidence. DFT often gives a metal weak moments that the real one lacks, so this one's may not be real."]}, "run_times": {"this_property": ["Our DFT code, r²SCAN single point with density of states (40 atoms, 96 k-points, 539-point k-mesh for the density of states, spin-polarised): 3.3 min on 16 vCPUs (Intel Xeon)."]}}